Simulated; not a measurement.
{"formula": "AuSn4", "space_group": "Ccce", "property": "Raman spectrum", "method": {"name": "harmonic modes at Γ, from force constants by perturbation theory in r²SCAN", "program": "The DFT code, with our own scripts for the modes and their symmetries", "known_error": "In our tests on 8 metals, half of 23 measured Raman lines were met within 2.1%, but three were 13 to 15% off."}, "notes": ["The lines' areas aren't calculated.", "The k-points can move a metal's low modes far: in our tests a denser mesh raised one by half in one metal, and made a large imaginary one real in another.", "The values leave out spin–orbit coupling.", "The remaining notes are on the crystal's structure and ground state.", "r²SCAN puts grey tin, the reference for Sn, about 0.1 eV per atom too far below white tin, the metal (against the real difference in Mehl et al., arXiv:2010.07168). So a metal's formation energy can be about 0.1 eV too high for each Sn atom, as our fit to measured intermetallics also finds, with a wide scatter. That changes its energy above the hull only where elemental Sn is a competing phase."], "caution": "Some of these results are doubtful; see the notes after them.", "values": {"lines_allowed_by_symmetry": 15, "strongest_line_cm-1": null, "strongest_line_percent_of_area": null, "strongest_line_efficiency_1e-9_per_cm_per_sr": null, "total_efficiency_1e-9_per_cm_per_sr": null, "lines": [{"frequency_cm-1": 32, "symmetry": "B3g", "kinetic_energy_and_motion": "Sn 99%"}, {"frequency_cm-1": 39, "symmetry": "B2g", "kinetic_energy_and_motion": "Au 67%, Sn 33%"}, {"frequency_cm-1": 46, "symmetry": "B1g", "kinetic_energy_and_motion": "Sn 79%, Au 21%"}, {"frequency_cm-1": 54, "symmetry": "B3g", "kinetic_energy_and_motion": "Au 61%, Sn 39%"}, {"frequency_cm-1": 59, "symmetry": "B2g", "kinetic_energy_and_motion": "Sn 97%"}, {"frequency_cm-1": 69, "symmetry": "Ag", "kinetic_energy_and_motion": "Sn 100%"}, {"frequency_cm-1": 70, "symmetry": "B1g", "kinetic_energy_and_motion": "Sn 58%, Au 42%"}, {"frequency_cm-1": 78, "symmetry": "B3g", "kinetic_energy_and_motion": "Sn 98%"}, {"frequency_cm-1": 90, "symmetry": "B1g", "kinetic_energy_and_motion": "Sn 81%, Au 19%"}, {"frequency_cm-1": 109, "symmetry": "Ag", "kinetic_energy_and_motion": "Sn 100%"}, {"frequency_cm-1": 111, "symmetry": "B3g", "kinetic_energy_and_motion": "Sn 65%, Au 35%"}, {"frequency_cm-1": 116, "symmetry": "B2g", "kinetic_energy_and_motion": "Sn 77%, Au 23%"}, {"frequency_cm-1": 124, "symmetry": "Ag", "kinetic_energy_and_motion": "Sn 100%"}, {"frequency_cm-1": 125, "symmetry": "B2g", "kinetic_energy_and_motion": "Sn 93%"}, {"frequency_cm-1": 130, "symmetry": "B1g", "kinetic_energy_and_motion": "Sn 83%, Au 17%"}], "optical_modes_by_where_symmetry_allows_them": {"Raman": "3Ag + 4B1g + 4B2g + 4B3g", "infrared": "3B1u + 3B2u + 3B3u", "neither Raman nor infrared": "3Au"}}, "structure": {"origin_choice": 2, "cell": {"a": 6.577, "b": 11.853, "c": 6.538}, "sites": [["Au", "4a", 0, 0.25, 0.25], ["Sn", "16i", 0.1647, 0.1194, 0.5852]], "relaxed_in": "r²SCAN", "starting_structure": "a measured one from the Crystallography Open Database"}, "ground_state": {"method": "r²SCAN", "program": "dft", "energy_above_hull_meV_per_atom": 85, "magnetic_order": "none"}, "notes_on_the_results": {"notes": ["In r²SCAN the crystal has no gap, so any laser would be in resonance.", "A separate calculation of its harmonic spectrum, by frozen waves, found no imaginary mode at its own wavevectors.", "The remaining notes are on the crystal's structure and ground state.", "The crystal's relaxation began in space group Aea2 with 10 atoms in the primitive cell, and ended within 0.03 Å of the higher symmetry of space group Ccce."]}, "run_times": {"this_property": ["r²SCAN DFPT Γ-point phonons with their ground state (10 atoms, 360 k-points): 20 min on 16 vCPUs (AMD EPYC)."]}}